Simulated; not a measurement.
{"formula": "SrZnOSe", "space_group": "P6_3mc", "property": "piezoelectric response", "method": {"name": "r²SCAN, from the Berry phases and stresses of strained cells, the Born charges and the vibrations at Γ, at 0 K", "program": "dft", "known_error": "In our tests of r²SCAN on three crystals like wurtzite, d₃₃ was 2 to 20% from the measured one, and a soft crystal's coefficients, or those whose electrons' and atoms' parts largely cancel, can be much further off."}, "notes": ["The coefficients are the independent ones of one domain, in Voigt's notation, with x along a and y in the plane of a and b. e is for a held strain, and d for a free crystal. Both change sign in the inverted crystal.", "The remaining notes are on the crystal's structure and ground state.", "The gap in r²SCAN is typically 20 to 30% too narrow, by our tests."], "values": {"largest_longitudinal_e_C_per_m2": 0.42, "largest_longitudinal_d_pC_per_N": 5.7, "largest_shear_d_pC_per_N": 13.0, "size_of_hydrostatic_d_pC_per_N": 1.6, "largest_longitudinal_g_mV_m_per_N": 65.2, "largest_thickness_coupling_k2_percent": 1.8, "largest_shear_thickness_coupling_k2_percent": 5.1, "largest_clamped_film_e31f_C_per_m2": 0.48, "largest_harvesting_figure_GPa": 2.7, "e_C_per_m2": {"e15": 0.4, "e31": 0.38, "e33": -0.21}, "d_pC_per_N": {"d15": 13.0, "d31": 3.6, "d33": -5.7}, "elastic_constants_GPa": {"C11": 114, "C12": 51.2, "C13": 38.9, "C33": 86.9, "C44": 30.9}}, "structure": {"cell": {"a": 4.019, "c": 11.812}, "sites": [["Sr", "2b", "1/3", "2/3", 0], ["Zn", "2a", 0, 0, 0.2188], ["O", "2a", 0, 0, 0.059], ["Se", "2b", "1/3", "2/3", 0.298]], "relaxed_in": "r²SCAN", "starting_structure": "a calculated one, made by putting other elements into a structure from the Materials Project or the Crystallography Open Database and relaxing it with the learned potential PET-OMat"}, "ground_state": {"method": "r²SCAN", "program": "dft", "energy_above_hull_meV_per_atom": 0, "magnetic_order": "none"}, "notes_on_the_results": {"notes": ["The longitudinal e is largest in size along any direction 58° from c, at +0.42 C/m². Of that, −0.17 comes from the electrons with the atoms held, and +0.59 from the atoms' shifts.", "A plate's most nearly longitudinal thickness vibration has a coupling k² of up to 1.8%, with the plate's normal along any direction 55° from c. Along it, the static permittivity with the cell held is 10.4, and the stiffness against stretching is 105 GPa. A shear thickness vibration's k² is up to 5.1%, with the normal along any direction normal to c. Its motion is along (x, y, z) = (0.00, 0.00, 1.00) if the normal lies along x, with an e of 0.40 C/m² in size and a stiffness at zero field of 30.9 GPa. The static permittivity along that normal is 10.9.", "In a film that its substrate holds in the plane, the transverse coefficient e₃₁,f, which is the charge on its faces for a stretch in the plane, is up to 0.48 C/m² in size, with the film's normal along any direction 58° from c. With that normal, e₃₁,f is −0.48 C/m² for a stretch along (x, y, z) = (−0.54, 0.00, 0.84) if the normal lies between x and z, against +0.02 for one across that. Of the −0.48, +0.28 comes from the electrons with the atoms held, and −0.76 from the atoms' shifts. The harvesting figure e₃₁,f²/ε is up to 2.7 GPa, with the normal along c, where e₃₁,f is 0.47 C/m² in size and the film's relative permittivity is 9.4.", "In size, the largest longitudinal d is 5.7 pC/N, along c. The largest voltage coefficient g of a plate with electrodes on its faces, which is d over the free crystal's permittivity, both along its normal, is 65.2 mV m/N, along c. The largest shear coefficient of any cut is 13.0 pC/N in size, with the field along any direction normal to c, and the shear in a plane that contains the field. The hydrostatic coefficient, which is the polarisation that an equal pressure on all sides gives, is 1.6 pC/N in size. For a field along the polar axis, in whichever sense gives the larger result, the least of the three principal strain coefficients is −3.6 pC/N."]}, "run_times": {"this_property": ["r²SCAN DFPT Γ-point phonons, permittivity and Born charges with their ground state (8 atoms, 147 k-points, further k-points of its own for the field's response): 37 s on 16 vCPUs (AMD EPYC).", "r²SCAN single point with Berry-phase polarisation, 5 runs (8 atoms, 108 k-points): 8 to 18 s each on 4 vCPUs (AMD EPYC), summing to 62 s.", "Together these used 14 vCPU-minutes."]}}